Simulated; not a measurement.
{"formula": "VCo5Ir6", "space_group": "Immm", "property": "orbital make-up of the electronic states", "method": {"name": "r²SCAN, with Löwdin's projections of the states", "program": "our DFT code", "known_error": "In our tests on 61 crystals, our DFT code and VASP agreed within 0.05 eV on a centre and 1 point on a share nine times in ten, but another choice of orbitals often changes a share by 10 to 60% of itself, and typically moves a centre by 0.1 eV, or by 0.3 for an early metal's d and 0.7 for a metal's p."}, "notes": ["Our DFT code projects the states on free atoms' orbitals, made orthogonal by Löwdin's method, and our own script averages over energy, so counts and shares are approximate.", "A shell's centre is the mean energy of the middle 80% of its filled states, over all its element's atoms, and its marks are the means around their 10% and 90% points. Its count includes its share of the bonds, so a formally empty shell has one too.", "Energies are from the Fermi level, and states are counted down to −12 eV, or −17 for V 3d. A shell may have gaps between its marks, so its centre is a mean and needn't be a level. Weight in a distant band can pull a mark far out, and the centre too.", "Densities of states are of both spins, and are converged to about 5%, except beside narrow peaks and in dips. Those at the Fermi level are averaged over about 0.1 eV, so beside a steep edge they take in its tail.", "The rest of the states lies in shells that aren't named, such as most elements' outer s, or in no orbital, as between the atoms. Most metals' empty p shells aren't projected on, so their neighbours' counts and shares take in part of that weight.", "These states are calculated without spin–orbit coupling, which would split Ir 5d.", "The remaining notes are on the crystal's structure and ground state.", "r²SCAN puts the magnetic metals Cr, Fe and Co too low in energy beside many of their compounds, so one that has been made can seem unstable, most of all where that element is among its competing phases.", "r²SCAN can give a metal moments that are too large, or that the real one lacks, and can choose the wrong order."], "structure": {"cell": {"a": 3.796, "b": 7.117, "c": 11.377}, "sites": [["V", "2a", 0, 0, 0], ["Co", "2d", 0.5, 0, 0.5], ["Co", "4i", 0, 0, 0.3339], ["Co", "4j", 0.5, 0, 0.1631], ["Ir", "4h", 0, 0.2509, 0.5], ["Ir", "8l", 0, 0.2495, 0.1668]], "relaxed_in": "r²SCAN", "starting_structure": "a calculated one from the Alexandria database"}, "values": {"filled_shells": {"V 3d": {"electrons_per_atom": 3.9, "centre_eV": -2.69, "lower_mark_eV": -5.7, "upper_mark_eV": -0.6}, "Co 3d": {"electrons_per_atom": 7.6, "centre_eV": -2.75, "lower_mark_eV": -5.3, "upper_mark_eV": -0.7}, "Ir 5d": {"electrons_per_atom": 8.0, "centre_eV": -3.55, "lower_mark_eV": -6.0, "upper_mark_eV": -0.8}}, "states_at_the_fermi_level_per_eV_per_atom": 0.76, "mean_states_per_eV_per_atom_in_ranges_from_the_fermi_level": {"−1.5 to 0 eV": 1.23, "−0.3 to 0 eV": 0.92, "0 to 0.3 eV": 0.65, "0 to 1.5 eV": 1.06}, "shares_at_the_fermi_level_percent": {"Ir 5d": 46, "Co 3d": 38, "V 3d": 7, "the rest": 9}, "states_at_the_fermi_level_per_eV_per_atom_of_its_element": {"V 3d": 0.59, "Co 3d": 0.7, "Ir 5d": 0.7}}, "ground_state": {"method": "r²SCAN", "program": "our DFT code", "energy_above_hull_meV_per_atom": 99, "magnetic_order": "antiferromagnetic"}, "notes_on_the_results": {"notes": ["Within 1.5 eV of the Fermi level the density of states, per eV and atom and averaged over about 0.1 eV, is highest (1.48) at the lower end of that range. Within 1.5 eV of the Fermi level it is lowest (0.63) at +0.20 eV."]}, "run_times": {"this_property": ["Our DFT code, r²SCAN single point with density of states (24 atoms, 135 k-points, 918-point k-mesh for the density of states, spin-polarised): 2.5 min on 16 vCPUs (Intel Xeon)."]}}